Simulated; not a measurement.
{"formula": "CaLa7Mn8O24", "space_group": "Pm-3m", "property": "magnetic ground state among collinear orders", "method": {"name": "r²SCAN+U (U = 1.7 eV on Mn)", "program": "dft", "known_error": "On oxides and halides with a U in our tests, it told rightly whether a magnet has a net moment or is an antiferromagnet in 158 of 184, missed measured ordered moments by 0.3 μB on average, and gave an order to 10 of 11 that really have none. Its competing phases and elements may have used any of our builds. Put on one zero, their energies agreed within 0.13 meV per atom in nine of ten, but about one magnetic run in fifty ended in another state."}, "notes": ["The moments are spins alone, and a site's is that within a sphere whose radius is about 0.4 of its atom's shortest bond.", "The polarisation is averaged over about 0.1 eV.", "The crystal lies 38 meV per atom above another structure of this formula, one built by analogy with a form of CaLa₇Fe₈O₂₄, in space group Pm."], "caution": "Some of these results are doubtful; see the notes after them.", "values": {"magnetic_order": "ferromagnetic", "kind_of_order_is_decided_in_this_method": false, "net_moment_μB_per_formula_unit": 31.0, "magnetisation_T": 0.77, "site_moments_μB": {"Mn": 3.34}, "spin_polarisation_at_fermi_level_percent": 100, "whole_band_gap_of_the_insulating_spin_eV": 3.82, "list_of_orders": [{"order": "parallel spins", "energy_meV_per_magnetic_atom": 0}, {"order": "spins opposed in none of the Mn–Mn pairs at 3.88 Å, 1/3 at 3.90 Å and 1/3 at 5.50 Å", "energy_meV_per_magnetic_atom": 65}, {"order": "spins opposed in 1/3 of the Mn–Mn pairs at 3.88 Å, none at 3.90 Å and 1/3 at 5.50 Å", "energy_meV_per_magnetic_atom": 65}, {"order": "spins opposed in none of the Mn–Mn pairs at 3.88 Å, 2/3 at 3.90 Å and 2/3 at 5.50 Å", "energy_meV_per_magnetic_atom": 128}, {"order": "spins opposed in all of the Mn–Mn pairs at 3.88 Å, all at 3.90 Å and none at 5.50 Å", "energy_meV_per_magnetic_atom": 551}]}, "structure": {"cell": {"a": 7.778}, "sites": [["Ca", "1a", 0, 0, 0], ["La", "1b", 0.5, 0.5, 0.5], ["La", "3c", 0, 0.5, 0.5], ["La", "3d", 0.5, 0, 0], ["Mn", "8g", 0.2491, 0.2491, 0.2491], ["O", "12i", 0, 0.2532, 0.2532], ["O", "12j", 0.5, 0.2507, 0.2507]], "relaxed_in": "r²SCAN+U (U = 1.7 eV on Mn)", "starting_structure": "a calculated one from the Open Quantum Materials Database"}, "ground_state": {"method": "r²SCAN+U", "program": "dft", "energy_above_hull_meV_per_atom": 38}, "notes_on_the_results": {"notes": ["By their coarse meshes of k-points, the list's energies can be several meV off.", "The search of magnetic orders also led to another form, with space group P4/mmm and 11.83 Å³ per atom, which is 15 meV per atom lower. That form is ferromagnetic, with moments of up to 3.37 μB within atomic spheres.", "The pairs that O bridges at over 140° are Mn–O–Mn at 3.88 Å (177°) and 3.90 Å (179°).", "This is the lowest state, but for one that is told of below, found from 20 collinear starts. The list's distances and energies, per Mn, are from rougher runs with fewer k-points, on the structure relaxed from parallel spins. With the two compared states relaxed and with the full k-points, the best other state (spins opposed in 1/3 of the pairs at 3.88 Å, 1/3 at 3.90 Å and 2/3 at 5.50 Å) lies 31 meV per Mn higher. The list leaves out further states, from +130 up.", "The best other state, which lay at +133 meV per Mn in the rougher runs, has relaxed into a structure that differs from the ground state's by a strain of up to 2.1% and shifts of up to 0.34 Å. A start with parallel spins that is relaxed from there ends in another form, 15 meV per atom below the one whose results are given here. So the difference between the orders holds a change of structure, and isn't only a coupling of the spins.", "The Mn ions lie on a symmetry axis and, by a rough count from the net moment, may have their d level partly filled, and no run started from a Jahn–Teller distortion that alternates from ion to ion. So r²SCAN+U could have missed a gap that needs such a distortion, or an order of the orbitals or charges.", "The electrons with a U may settle in several states, and this is the lowest that a search found in this cell.", "It is a half-metal, with its gap in the minority spin.", "The crystal comes out as a metal with its U, which suits insulators: a U favours moments, and an order of charges or orbitals that would open a gap can be missed."]}}